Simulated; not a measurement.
{"formula": "TlCoVS3", "space_group": "P2_1/m", "property": "refractive index and optical absorption", "method": {"name": "r²SCAN by independent particles, moved to HSE06's gap, without excitons, local fields, phonons or spin–orbit coupling", "program": "dft", "known_error": "We have no test on magnets, and in our tests on 54 other crystals with direct gaps over 1.2 eV, it missed the refractive index measured below the gap by 3% on average."}, "notes": ["HSE06 can open a false gap in a magnetic chalcogenide, pnictide or intermetallic compound of V, Cr, Fe, Co or Ni that is really a metal, or make a real gap far too wide: in one of our tests three times the measured one.", "The onsets share the error of HSE06's gap. In our tests on 44 magnetic insulators of 3d metals, HSE06 missed the measured gap, mostly an edge of absorption, by 0.7 eV on average, and was usually too wide.", "The remaining notes are on the crystal's structure and ground state.", "r²SCAN's large moments can open a gap in a chalcogenide or pnictide of Fe, Co or Ni that is really a metal, as FeSe is, though a real gap may also be over twice as wide.", "r²SCAN can choose the wrong magnetic order, or give one to a crystal that really has none."], "caution": "Some of these results are doubtful; see the notes after them.", "structure": {"cell": {"a": 7.859, "b": 3.568, "c": 9.551, "beta": 112.79}, "sites": [["Tl", "2e", 0.0208, 0.25, 0.2314], ["Co", "2e", 0.4501, 0.25, 0.8825], ["V", "2e", 0.541, 0.25, 0.3409], ["S", "2e", 0.2464, 0.25, 0.6482], ["S", "2e", 0.3526, 0.25, 0.0769], ["S", "2e", 0.6538, 0.25, 0.6191]], "relaxed_in": "r²SCAN", "starting_structure": "a calculated one from the Alexandria database"}, "values": {"refractive_index_at_long_wavelengths": 3.37, "electronic_permittivity": 11.4, "refractive_index_at_589_nm": 3.34, "refractive_index_at_589_nm_by_polarisation": {"at 30° from a": 3.25, "along b": 3.41, "at 52° from c": 3.27}, "birefringence_at_long_wavelengths": 0.605, "birefringence_at_589_nm": 0.163, "abbe_number": null, "onset_of_direct_absorption_at_1_per_μm_eV": 1.14, "onset_above_band_gap_eV": 0.05, "onset_of_direct_absorption_at_10_per_μm_eV": 1.4, "direct_absorption_at_589_nm_per_μm": 30, "efficiency_of_an_ideal_solar_cell_0.5_μm_thick_by_direct_absorption_percent": 31.4}, "ground_state": {"method": "r²SCAN", "program": "dft", "energy_above_hull_meV_per_atom": 28, "magnetic_order": "antiferromagnetic"}, "notes_on_the_results": {"notes": ["Every transition is moved up by 0.71 eV, which makes the least direct gap 1.12 eV, as in HSE06. The band gap in HSE06 is 1.08 eV, and without phonons nothing is absorbed between the two. The spectrum's run in the DFT code moved the transitions up by 0.91 eV, and our own script moved them from there to HSE06's direct gap, keeping their dipoles and finding the change in ε₁ by the Kramers–Kronig relation.", "The transition across r²SCAN's least direct gap is weak: its Kane energy 2|p|²/m is 0.02 eV, as a mean over polarisations. The first transition at that point whose mean Kane energy is 1 eV or more lies 2.59 eV higher.", "Some polarisation reaches 1 per μm at 1.12 eV, and at 1.24 eV all of them do, a spread of 0.13 eV. The first polarisation lies at 32° from a and the last at 37° from c, 72° apart.", "Up to 8 eV, the mean ε₂, smoothed by 0.1 eV, has peaks of 8.7 at 2.1 eV and 8.8 at 4.9 eV.", "Light of 589 nm lies above the direct gap, so the index there is the real part of a complex one, which we haven't tested and which can change fast with the wavelength. The mean index doesn't rise from 656 nm to 486, where it is 3.44 and 3.04, so it has no Abbe number.", "The mean indices, the absorption, its onsets and the efficiency are from n and k averaged over the three principal polarisations, whose permittivities are the eigenvalues of the complex tensor. The electronic permittivity is the mean of those eigenvalues in the static limit, and so needn't be the mean index squared. At 589 nm the three polarisations have indices of 3.01, 3.41 and 3.61, and coefficients 4πk/λ of 8.1, 35 and 46 per μm. The principal polarisations aren't all linear here, so their indices differ from those of linear ones, which give the birefringence. The onsets that are given for single polarisations are for linear ones, which needn't be these. Where the polarisations differ much, a real film or powder can be far from their mean, depending on its grains' size and orientation.", "Sunlight (AM1.5G) offers 44.5 mA/cm² above the band gap of 1.08 eV, of which a film 500 nm thick on a mirror, with no reflection at its front, absorbs 43.0. With only the radiative loss of a perfect absorber with that gap, a film's efficiency would be 31.4%. That is as uncertain as the absorption near the edge.", "The shift exceeds the gap that it corrects, so the strength of the absorption near the edge is uncertain. Where that absorption is strong, the index is uncertain too, even at long wavelengths. In a magnet one shift for all transitions is crude, and those within an ion's own shell, which colour many such crystals, are missing. If p, d or f levels of Tl form a band edge, spin–orbit coupling mixes them, which can brighten a weak or forbidden transition, though not one that parity forbids, and can shrink the spread between polarisations."]}, "run_times": {"this_property": ["HSE06 single point with band energies (24 atoms, 18 k-points, bands at 9 k-points, spin-polarised): 2.2 min on 16 vCPUs (Intel Xeon).", "PBEsol+U single point (24 atoms, 8 k-points, spin-polarised): 4.5 min on 4 vCPUs (Intel Xeon).", "PBEsol+U single point, 6 runs (24 atoms, 8 k-points, spin-polarised): 21 s to 4.7 min each on 16 vCPUs (Intel Xeon), summing to 9.3 min.", "PBEsol+U search for the lowest filling of the orbitals (24 atoms, 8 k-points, spin-polarised, light settings): 19 min on 4 vCPUs (Intel Xeon).", "PBEsol+U single point, 2 runs (24 atoms, 8 k-points, spin-polarised): 6 to 30 s each on 16 vCPUs (Intel Xeon).", "HSE06 single point with band energies (24 atoms, 18 k-points, bands at 9 k-points, spin-polarised): 37 min on 16 vCPUs (Intel Xeon).", "r²SCAN single point with independent-particle optics (24 atoms, 216 k-points, 108-point k-mesh for the optics, 256 bands, k·p interpolation between the k-points, spin-polarised): 4.3 min on 16 vCPUs (Intel Xeon).", "r²SCAN single point with independent-particle optics (24 atoms, 216 k-points, 1 k-point for the optics, 70 empty bands, spin-polarised): 4.0 min on 16 vCPUs (Intel Xeon).", "Together these used 17 vCPU-hours.", "Of these, the runs added for an absorption spectrum (methods run: r²SCAN) used 2.2 vCPU-hours.", "A calculation may also rest on runs that weren't added for it."]}}